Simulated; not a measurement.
{"formula": "SrTb2S4", "space_group": "Pnma", "property": "relaxed structure and formation energy", "method": {"name": "r²SCAN", "program": "our DFT code", "known_error": "On compounds of trivalent lanthanides with 4f in the core in our tests, it missed measured volumes by 1.5% and five formation enthalpies by 0.1 eV per atom on average. Its competing phases and elements may have used any of our builds. Put on one zero, their energies agreed within 0.13 meV per atom in nine of ten, but about one magnetic run in fifty ended in another state."}, "notes": ["A learned potential took the relaxation's first steps, and DFT finished it. No distortion of lower symmetry was looked for, except any that an order of spins or orbitals brings, so the crystal may be unstable against one.", "The hull is built from a list of measured and predicted phases of these elements, in the same method. Most of those were relaxed by a learned potential and then loosely by DFT, which in a few left the potential's cell as it was.", "A label such as Tb1 counts that element's sites, in the structure's order.", "Tb is calculated as trivalent, with its 4f electrons held in the core, so their moment and levels are left out. Its PAW file is pslibrary's, regenerated with an added f projector that was set by agreement with VASP.", "Holding 4f in the core leaves false steps in formation energy from one lanthanide to the next. The energy above the hull mostly cancels these steps. A frozen 4f shell overstates the lanthanides' contraction. In our r²SCAN tests against measured cells, insulators' volumes were typically 2% too large with Pr or Nd and 1 to 2% too small with Dy to Tm, against 0.5% too large with Y, La or Lu.", "The gap in r²SCAN is usually too narrow, but the 4f levels that are left out, above all Pr's and Tb's, can really lie inside a wide gap, and make the real one narrower still."], "values": {"formation_energy_eV_per_atom": -2.458, "energy_above_hull_meV_per_atom": 0, "band_gap_eV": 2.16, "gap_is_direct": true, "least_direct_gap_eV": 2.16, "density_g_per_cm3": 5.11, "volume_Å3_per_atom": 24.79, "magnetic_order_without_4f_moments": "none", "dimensions_of_bonding": 3, "is_polar": false, "nearest_neighbours_Å": {"Tb–S": 2.69, "Sr–S": 3.1}, "neighbours": {"Sr": "8 S at 3.10 to 3.34 Å", "Tb1 and Tb2": "6 S at 2.69 to 2.79 Å [TbS₆ octahedron, angles 83 to 107°]", "S1, S2 and S3": "3 Tb at 2.73 to 2.79 Å and 2 Sr at 3.10 to 3.12 Å", "S4": "3 Tb (2 at 2.69 and 1 at 2.73 Å) and 2 Sr at 3.28 and 3.34 Å"}, "shortest_distances_of_other_pairs_Å": {"Sr–Tb": 3.9}, "lowest_mixture_of_other_formulas": [{"formula": "Tb2S3", "space_group": "Pnma", "share_of_atoms": 0.714, "formation_energy_eV_per_atom": -2.41, "structure_is_from": "the Materials Project"}, {"formula": "SrS", "space_group": "Fm-3m", "share_of_atoms": 0.286, "formation_energy_eV_per_atom": -2.464, "structure_is_from": "the Materials Project"}], "energy_above_that_mixture_meV_per_atom": -33}, "measured": ["Measured: band gap 2.88 eV (orthorhombic).", "Measured: density 5.16 g/cm³ (CaFe2O4 type, X-ray density)."], "structure": {"cell": {"a": 12.038, "b": 4.007, "c": 14.391}, "sites": [["Sr", "4c", 0.2428, 0.25, 0.1614], ["Tb", "4c", 0.0691, 0.25, 0.39], ["Tb", "4c", 0.0807, 0.25, 0.8988], ["S", "4c", 0.0852, 0.25, 0.579], ["S", "4c", 0.2922, 0.25, 0.8242], ["S", "4c", 0.3692, 0.25, 0.5268], ["S", "4c", 0.478, 0.25, 0.284]], "relaxed_in": "r²SCAN", "before_relaxation": {"source": "a calculated one from the Materials Project", "space_group": "Pnma", "cell": {"a": 12.042, "b": 4.005, "c": 14.385}, "sites": [["Sr", "4c", 0.2424, 0.25, 0.1613], ["Tb", "4c", 0.068, 0.25, 0.3897], ["Tb", "4c", 0.0814, 0.25, 0.8989], ["S", "4c", 0.0859, 0.25, 0.5785], ["S", "4c", 0.293, 0.25, 0.8246], ["S", "4c", 0.37, 0.25, 0.5273], ["S", "4c", 0.4769, 0.25, 0.2841]]}}, "notes_on_the_results": {"notes": ["Through its 8 S, Sr shares faces with 2 Sr and 2 Tb, edges with 5 Tb, and corners with 2 Sr and 8 Tb. Through its 6 S, Tb1 shares faces with 2 Sr, edges with 4 Tb, and corners with 6 Sr and 4 Tb (Tb–S–Tb 115 to 132°). Through its 6 S, Tb2 shares edges with 5 Sr and 4 Tb, and corners with 2 Sr and 4 Tb (Tb–S–Tb 115 to 132°).", "The formation energy is relative to fcc Sr (ferromagnetic in r²SCAN, unlike the real metal; the moments lower that metal by about 8 meV per Sr atom), hcp Tb (taken without spin, though weak 5d moments would lower that metal by about 20 meV per atom in r²SCAN with 4f frozen) and orthorhombic S₈.", "Learned potentials relaxed some other structures of this formula and put them higher, and DFT didn't calculate them. The nearest is in space group I-42d, and is estimated to lie about 60 meV per atom higher.", "The relaxed crystal is itself among the listed phases, one from the Materials Project, and the Materials Project or the COD lists a sample in its space group.", "No moments survive from a start with parallel spins.", "The band gap is direct, at Γ."]}, "run_times": {"relaxation_and_ground_state": ["The learned potential PET-OMat, first guess at the structure, which DFT may not use (28 atoms): 9 s on 4 vCPUs (AMD EPYC).", "Our DFT code, r²SCAN single point (28 atoms, 12 k-points, spin-polarised): 35 s on 4 vCPUs (AMD EPYC).", "Our DFT code, r²SCAN single point (28 atoms, 81 k-points): 11 s on 16 vCPUs (AMD EPYC).", "Our DFT code, r²SCAN relaxation (28 atoms, 12 k-points, 6 steps): 16 s on 16 vCPUs (AMD EPYC).", "Our DFT code, r²SCAN single point with band energies (28 atoms, 12 k-points, bands at 45 k-points): 22 s on 16 vCPUs (AMD EPYC).", "Our DFT code, r²SCAN single point with band energies (28 atoms, 12 k-points, bands at 4 k-points): 29 s on 4 vCPUs (AMD EPYC).", "Together these used 18 vCPU-minutes."]}}